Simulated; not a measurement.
{"formula": "SbICl4", "space_group": "P1", "property": "electric field gradients and quadrupole couplings", "method": {"name": "r²SCAN+rVV10", "program": "dft", "known_error": "In our tests on 74 crystals, 83 quadrupole couplings of various elements lay typically 10% from the measured ones, and within 25% four times in five, though small ones can be far off."}, "notes": ["The gradients are for atoms at rest. Vzz is the tensor's principal value of largest size. A coupling is the size of eQVzz/h, for the isotope's tabulated quadrupole moment Q (Stone, IAEA, INDC(NDS)-0833, 2021). A site's number counts its element's sites in the structure's order.", "Spin–orbit coupling is left out, which can move the gradients at and beside Sb and I. In our tests it moved some heavy elements' by next to nothing, and Bi's in Bi₂Se₃ by over half."], "caution": "The crystal's structure or ground state is in some doubt; see the notes after the results.", "structure": {"cell": {"a": 5.05, "b": 6.043, "c": 7.637, "alpha": 90.65, "beta": 106.31, "gamma": 112.6}, "sites": [["Sb", "1a", 0, 0, 0], ["I", "1a", 0.0776, 0.6175, 0.5438], ["Cl", "1a", 0.2932, 0.179, 0.3058], ["Cl", "1a", 0.5743, 0.7299, 0.0747], ["Cl", "1a", 0.6018, 0.753, 0.5714], ["Cl", "1a", 0.7838, 0.2883, 0.9305]], "relaxed_in": "r²SCAN+rVV10", "starting_structure": "a calculated one from the Alexandria database"}, "values": {"sites": {"Sb": {"Vzz_1e21_V_per_m2": -26.4, "asymmetry": 0.13, "isotope": "121Sb", "quadrupole_coupling_size_MHz": 346, "highest_NQR_line_MHz": 103}, "I": {"Vzz_1e21_V_per_m2": 170, "asymmetry": 0.15, "isotope": "127I", "quadrupole_coupling_size_MHz": 2832, "highest_NQR_line_MHz": 846}, "Cl1": {"Vzz_1e21_V_per_m2": 20.1, "asymmetry": 0.08, "Vzz_axis": "towards a neighbouring Sb", "isotope": "35Cl", "quadrupole_coupling_size_MHz": 39.8, "highest_NQR_line_MHz": 19.9}, "Cl2": {"Vzz_1e21_V_per_m2": 20.8, "asymmetry": 0.04, "Vzz_axis": "towards a neighbouring Sb", "isotope": "35Cl", "quadrupole_coupling_size_MHz": 41.0, "highest_NQR_line_MHz": 20.5}, "Cl3": {"Vzz_1e21_V_per_m2": 34.9, "asymmetry": 0.18, "Vzz_axis": "towards a neighbouring I", "isotope": "35Cl", "quadrupole_coupling_size_MHz": 68.9, "highest_NQR_line_MHz": 34.7}, "Cl4": {"Vzz_1e21_V_per_m2": 20.3, "asymmetry": 0.09, "Vzz_axis": "towards a neighbouring Sb", "isotope": "35Cl", "quadrupole_coupling_size_MHz": 40.1, "highest_NQR_line_MHz": 20.1}}}, "ground_state": {"method": "r²SCAN+rVV10", "program": "dft", "energy_above_hull_meV_per_atom": 95, "magnetic_order": "none"}, "notes_on_the_results": {"notes": ["By Löwdin's projections, Cl2's p orbital along the axis of Vzz holds 1.54 electrons, and the two across it 1.93 each on average; Cl3's p orbital along the axis of Vzz holds 1.36 electrons, and the two across it 1.93 each on average; Cl4's p orbital along the axis of Vzz holds 1.55 electrons, and the two across it 1.93 each on average. These counts move charge from anions to cations, so they compare only between sites with like neighbours, and to about 0.03 electron. In our tests such counts followed large changes of a gradient, but not always those of about 10%.", "The remaining notes are on the crystal's structure and ground state.", "The crystal's relaxation moved far from the starting structure.", "In our tests on crystals of molecules, so narrow a gap in r²SCAN+rVV10 was typically 25 to 40% narrower than HSE06's, which may itself be too narrow."]}, "run_times": {"this_property": ["r²SCAN+rVV10 single point with electric field gradients (6 atoms, 192 k-points): 12 s on 16 vCPUs (Intel Xeon).", "r²SCAN+rVV10 single point (6 atoms, 192 k-points): 20 s on 16 vCPUs (Intel Xeon).", "Together these used 8.5 vCPU-minutes."]}}